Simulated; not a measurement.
{"formula": "Ca6HfO8", "space_group": "Fm-3m", "property": "point defect", "of": {"defect": "interstitial Ca"}, "method": {"name": "HSE06 supercell at one k-point, with the atoms held where r²SCAN left them after a search in PBEsol, and corrected for its size", "program": "VASP 6.6.1, with our DFT code for the band gap and the permittivities, and pydefect 0.10.1 for the correction", "known_error": "This sort of defect wasn't checked systematically, but donors' levels deeper than 0.1 eV were 0.3 eV from measured ones on average, and anion vacancies' 0.5 eV."}, "notes": ["Only its likeliest places were calculated, so a lower one may have been missed. Only the nearest neighbours are listed, so longer bonds may be left out.", "The remaining notes are on the crystal's structure and ground state.", "The gap in r²SCAN is typically 20 to 30% too narrow, by our tests."], "caution": "Some of these results are doubtful; see the notes after them.", "structure": {"cell": {"a": 9.529}, "sites": [["Ca", "24d", 0, 0.25, 0.25], ["Hf", "4a", 0, 0, 0], ["O", "8c", 0.25, 0.25, 0.25], ["O", "24e", 0.2202, 0, 0]], "relaxed_in": "r²SCAN", "starting_structure": "a calculated one from the Materials Project"}, "values": {"host_band_gap_eV": 5.85, "stable_charges": null, "transition_levels": [{"charges": "+2/+1", "above_valence_band_eV": null, "below_conduction_band_eV": null}, {"charges": "+1/0", "above_valence_band_eV": null, "below_conduction_band_eV": null}]}, "ground_state": {"method": "r²SCAN", "program": "our DFT code", "energy_above_hull_meV_per_atom": 12, "magnetic_order": "none"}, "notes_on_the_results": {"notes": ["Charges from +2 to −4 were calculated, in a supercell of 60 atoms whose images lie 9.5 Å apart. There, at one mean-value k-point, away from Γ, VASP relaxed 15 defect structures with PBEsol, and then, with r²SCAN, the best at each charge that the defect held. A relaxation stops, often at its first step in the second functional, once it is predicted to gain under 4 meV more in the first or 8 meV in the second, and that gain is counted. One that runs out of steps may have up to 50 meV left. The size correction (after Kumagai and Oba) uses a static permittivity of 12.4.", "VASP then ran HSE06 on three of the defect's structures and on the perfect cell, with the atoms held. Those are the states that were stable in r²SCAN or might become so, and the hybrid hasn't tested any other charge. The valence-band top is the perfect cell's highest level, moved by r²SCAN's step from its k-point to the true top, and the gap of 5.8 eV is HSE06's by our DFT code. These values leave out spin–orbit coupling, which narrows the ground state's gap by 0.04 eV.", "As the Fermi level rises through the gap, the defect's charge seems to go from +2 to +1, then 0. (+2/+1) isn't settled: at a charge of +1, the study in r²SCAN, with self-interaction taken out, traps its electron, and the hybrid binds it less than that study does, and by under 0.6 eV if at all, on a structure from that study. (+1/0) isn't settled: at a charge of +1, the study in r²SCAN, with self-interaction taken out, traps its electron, and the hybrid binds it less than that study does, and by under 0.6 eV if at all, on a structure from that study. It isn't known whether the defect can turn negative.", "Counting from the valence-band top, the study from r²SCAN's energies, in the same gap, has (+2/+1) at 5.00 eV; (+1/0) not settled. That study's energy at a charge of +1 isn't plain r²SCAN's, whose self-interaction tends to spread a carrier. The trapped electron's energy is taken from its orbital, as calculated in the same structure without that carrier. Not all of that study's levels are settled.", "At a charge of +2, it has 6 O at 2.52 to 2.55 Å.", "With self-interaction taken out, the study in r²SCAN traps an electron 0.85 eV from the conduction-band bottom, at a charge of +1. Methods can differ by half an eV or more on such a carrier, even on one structure.", "These further numbers aren't settled. A state at a charge of +1 isn't counted, since a carrier is bound less than in r²SCAN with its self-interaction taken out. If it is counted, then by HSE06's own states, at +2 and +1, (+2/+1) lies 0.44 eV below the conduction-band bottom. At a charge of +1 another structure lies 0.09 eV lower, but there a carrier has a wide orbital, which in so small a cell gains too much by exchange with itself.", "HSE06 often makes so wide a gap too narrow, by a few tenths of an eV or, in the widest, by over 2 eV, so levels may lie further from one edge or both than is given, and one just inside the true gap may be missed."]}, "run_times": {"this_property": ["Our DFT code, r²SCAN single point (15 atoms, 4×4×4 k-mesh): 7 s on 4 vCPUs (AMD EPYC).", "Our DFT code, HSE06 single point (15 atoms, 3×3×3 k-mesh): 24 s on 16 vCPUs (AMD EPYC).", "Our DFT code, r²SCAN single point with band energies (15 atoms, 5×5×5 k-mesh, bands at 4 k-points): 7 s on 4 vCPUs (AMD EPYC).", "Our DFT code, r²SCAN DFPT Γ-point phonons, permittivity and Born charges with their ground state (15 atoms, 4×4×4 k-mesh, further k-points of its own for the field's response): 23 s on 16 vCPUs (AMD EPYC).", "pydefect, finite-size charge corrections, 25 runs: 2 to 6 s each on 4 vCPUs (AMD EPYC), summing to 71 s.", "Its runs, timed or not, include those on the perfect crystal, and the semilocal search for the defect's structures."]}}